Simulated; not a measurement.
{"formula": "Ru5Pt7", "space_group": "Cm", "property": "Bader charges", "method": {"name": "r²SCAN, with Bader's analysis of the density", "program": "our DFT code", "known_error": "In our tests on over 100 crystals, our DFT code's and VASP's mean charges of an element differed by 0.01 e in the median, and by about 0.3 e at most, in perchlorates, where our DFT code's match a calculation with all the electrons."}, "notes": ["Sites are numbered by element in the order of the structure's list, and are given only where an element's atoms differ by 0.05 e or more.", "A Bader charge is not an oxidation state: in a salt it's usually smaller, and in an alloy it also counts how the atoms share the space.", "Our own script averages the atoms' charges, and gives any maximum of the density on a bond between two like atoms of a non-metal or metalloid to those atoms.", "Electrons between the atoms, as in an electride, count as an atom's unless the density has a maximum there.", "The values leave out spin–orbit coupling."], "structure": {"cell": {"a": 11.666, "b": 3.846, "c": 8.688, "beta": 116.53}, "sites": [["Ru", "2a", 0, 0, 0], ["Ru", "2a", 0.073, 0, 0.7544], ["Ru", "2a", 0.1794, 0, 0.5208], ["Ru", "2a", 0.4217, 0, 0.7542], ["Ru", "2a", 0.8334, 0, 0.5224], ["Pt", "2a", 0.2496, 0, 0.2616], ["Pt", "2a", 0.3378, 0, 0.0055], ["Pt", "2a", 0.5029, 0, 0.5163], ["Pt", "2a", 0.5886, 0, 0.267], ["Pt", "2a", 0.6619, 0, 0.0016], ["Pt", "2a", 0.7535, 0, 0.7595], ["Pt", "2a", 0.92, 0, 0.2636]], "relaxed_in": "r²SCAN", "starting_structure": "a calculated one from the Alexandria database"}, "values": {"mean_charges_e": {"Ru": 0.34, "Pt": -0.24}, "charges_of_unlike_sites_e": {"Ru1": 0.37, "Ru2": 0.33, "Ru3": 0.34, "Ru4": 0.3, "Ru5": 0.33, "Pt1": -0.19, "Pt2": -0.22, "Pt3": -0.3, "Pt4": -0.22, "Pt5": -0.26, "Pt6": -0.31, "Pt7": -0.17}, "mean_basin_volumes_Å3": {"Ru": 13.0, "Pt": 15.6}}, "ground_state": {"method": "r²SCAN", "program": "our DFT code", "energy_above_hull_meV_per_atom": 13, "magnetic_order": "none"}, "run_times": {"this_property": ["Our DFT code, r²SCAN single point with Bader charges (12 atoms, 525 k-points): 49 s on 16 vCPUs (AMD EPYC)."]}}